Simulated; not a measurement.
{"formula": "ScAs3S6", "space_group": "P2_1/m", "property": "surface energy and band edges", "of": {"face": "(1 0 0)", "termination": "As, with 2 S at 0.26 Å beneath it as cut"}, "method": {"name": "r²SCAN+rVV10 on a slab, with HSE06 for the band edges that are marked so", "program": "dft", "known_error": "In our tests on ten faces, ionisation energies were on average 0.4 eV off in HSE06 and 0.8 in r²SCAN, and up to 1.1 and 1.7 too low (MgO), and seven faces' affinities 0.3 and 0.4 eV off on average, and up to 0.9 and 1.2; the surface energy is untested."}, "notes": ["Layers, chains or molecules can stay where the learned potential left them, with forces under the limit, so the outer atoms' moves are unsure.", "The cut breaks no bond between nearest neighbours.", "The slab is bare and stoichiometric. A learned potential (PET-OMat) chose its cut and starting positions, from which r²SCAN+rVV10 relaxed it, with its middle held. A reconstruction may have been missed."], "caution": "The crystal's structure or ground state is in some doubt; see the notes after the results.", "values": {"surface_energy_J_per_m2": 0.22, "ionisation_energy_eV": 5.17, "electron_affinity_eV": 4.41, "ionisation_energy_hse06_eV": 5.41, "electron_affinity_hse06_eV": 4.15, "gap_at_face_eV": 0.75, "tensile_surface_stress_averaged_over_directions_N_per_m": 0.4, "outer_atoms_move_out_from_slab_middle_A": {"As": -0.04}}, "structure": {"cell": {"a": 10.921, "b": 3.531, "c": 11.407, "beta": 101.94}, "sites": [["Sc", "2e", 0.1827, 0.25, 0.0266], ["As", "2e", 0.3308, 0.25, 0.426], ["As", "2e", 0.6021, 0.25, 0.1546], ["As", "2e", 0.9607, 0.25, 0.72], ["S", "2e", 0.1191, 0.25, 0.4318], ["S", "2e", 0.2558, 0.25, 0.7905], ["S", "2e", 0.6226, 0.25, 0.4379], ["S", "2e", 0.6296, 0.25, 0.9642], ["S", "2e", 0.7835, 0.25, 0.7922], ["S", "2e", 0.9636, 0.25, 0.1042]], "relaxed_in": "r²SCAN+rVV10", "starting_structure": "a guess, made by putting other elements into a known structure and scaling its cell", "slab": {"atoms": 60, "thickness_A": 32.1, "surface_cell": {"a": 3.53, "b": 11.41, "gamma": 90.0}}}, "ground_state": {"method": "r²SCAN+rVV10", "program": "dft", "energy_above_hull_meV_per_atom": 63, "magnetic_order": "none"}, "notes_on_the_results": {"notes": ["The remaining notes are on the crystal's structure and ground state.", "At its size, the gap in r²SCAN+rVV10 is typically 20 to 40% too narrow, by our tests, and can be under half the real one."]}, "run_times": {"this_property": ["The learned potential PET-OMat, first guess at the structure, which DFT may not use (20 atoms): 10 s on 4 vCPUs (Intel Xeon).", "The learned potential PET-OMat, screening and relaxations of candidate slabs, 3 runs (at most 128 atoms): from 49 s (1 face) to 5.3 min (13 faces) on 16 vCPUs (Intel Xeon), summing to 7.5 min.", "r²SCAN+rVV10 relaxation in a fixed cell, 6 runs (cell with vacuum): from 22 s (20 atoms, 21 k-points, 8 steps) to 65 s (60 atoms, 14 k-points, 9 steps) on 16 vCPUs (AMD EPYC), summing to 4.1 min.", "r²SCAN+rVV10 single point, 11 runs: from 9 s (20 atoms, 64 k-points) to 41 s (60 atoms, 16 k-points, cell with vacuum) on 16 vCPUs (AMD EPYC), summing to 3.7 min.", "r²SCAN+rVV10 single point (20 atoms, 10 k-points, cell with vacuum): 18 s on 4 vCPUs (AMD EPYC).", "r²SCAN+rVV10 single point with band energies, 4 runs: from 8 s (20 atoms, 48 k-points, bands at 1 k-point) to 71 s (60 atoms, 24 k-points, bands at 23 k-points, cell with vacuum) on 16 vCPUs (AMD EPYC), summing to 3.0 min.", "r²SCAN+rVV10 single point with band energies (20 atoms, 32 k-points, bands at 1 k-point): 17 s on 4 vCPUs (AMD EPYC).", "HSE06 single point with band energies (20 atoms, 32 k-points, bands at 3 k-points): 31 s on 32 vCPUs (AMD EPYC).", "HSE06 single point, 3 runs (10 k-points, cell with vacuum): from 30 s (20 atoms) to 1.9 min (40 atoms) on 16 vCPUs (AMD EPYC), summing to 4.3 min.", "Together these used 6.4 vCPU-hours.", "These runs were for 3 cuts of its faces together."]}}